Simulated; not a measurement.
{"series": "The residual resistivity of Mo (bcc) with Hf on sites of Mo", "what_changes": "their number", "about": "These values are gathered from the members' own records, and the series may have further members that aren't given here. A pair of members is compared in the methods that have both. The methods disagree on it if two put it in opposite orders, each by more than any stated margin, and it's otherwise too close to tell if one is within that margin. Signs are counted likewise. A percentage is null where the mean size is within the margin. Agreement between methods doesn't show that they're right.", "quantities": [{"quantity": "the residual resistivity, in µΩ·cm", "methods_and_checks": ["The Kubo–Greenwood formula on plane-wave DFT in VASP, with our own extrapolation from an added scattering rate η to none, in three random supercells of about 200 sites, with their atoms at rest after relaxations by a learned potential and then PBEsol. The cells' scatter leaves a value unsure by several per cent or more, in all the methods alike, so close members' order is unsure. We didn't calculate whether a crystal would hold so much disorder. We compared about 680 of our results with about 3 defects for each 100 sites, in PBEsol, with the dilute limit by another method and program, which they needn't match exactly. In hosts with ample carriers, about 530 defects with no spin gave a median of 0.99 times that limit, with four fifths between 0.78 and 1.22 times, and all between 0.3 and 2.5. Another 70 weak scatterers, whose limit is under 5 µΩ·cm, gave 0.8 to 2.3 times, and 34 that were run with spin 0.2 to 1.9. In semimetals and other hosts with few carriers, 46 gave 0.1 to 3.3 times. That leaves out the cases that we call unresolved and ten whose guests lay in another place, and no larger amount was compared. The functionals share these errors, so their spread is no bound on them. This method narrowly passed its lab check on crystals. r²SCAN (or PBEsol, for three with moments) was off by a factor of 1.32 on average, where our limit for passing is 1.35, against the measured residual resistivities of 21 crystals with 2 to 26% of vacancies or solutes. It gave 0.6 to 1.3 times the measured value, but 3.5 times for one nitride whose perfect crystal is unstable. It put in the right order all ten pairs that differ only in amount, and whose measured values differ by over 20%. None had interstitials or exchanged atoms, and none was of NiAl, TiN, Ru, Mo, Rh or Ir."], "members": [{"member": "3.0 for each 100 of all its sites", "r²SCAN": 4.3, "PBEsol": 4.0, "LDA": 3.8}, {"member": "12.0 for each 100 of all its sites", "r²SCAN": 11.8, "PBEsol": 11.3, "LDA": 11.0}], "agreement": {"margin": 2.0, "all methods": {"on_each_member's_sign": {"agree": 2, "disagree": 0}, "on_each_pair's_order": {"agree": 1, "disagree": 0}}, "PBEsol against r²SCAN": {"on_each_member's_sign": {"agree": 2, "disagree": 0}, "on_each_pair's_order": {"agree": 1, "disagree": 0}, "mean_difference": -0.4, "mean_absolute_difference_as_percent_of_the_mean_size": 5.0, "mean_absolute_difference_in_changes_between_members_as_percent_of_their_mean_size": 2.7}, "LDA against r²SCAN": {"on_each_member's_sign": {"agree": 2, "disagree": 0}, "on_each_pair's_order": {"agree": 1, "disagree": 0}, "mean_difference": -0.65, "mean_absolute_difference_as_percent_of_the_mean_size": 8.1, "mean_absolute_difference_in_changes_between_members_as_percent_of_their_mean_size": 4.0}}}]}